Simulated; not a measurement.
{"series": "Ions by the loss of X from VEt3X, in the gas", "what_changes": "the ligand X", "about": "These values are gathered from the members' own records, and the series may have further members that aren't given here. A pair of members is compared in the methods that have both. The methods disagree on it if two put it in opposite orders, each by more than any stated margin, and it's otherwise too close to tell if one is within that margin. Signs are counted likewise. A percentage is null where the mean size is within the margin. Agreement between methods doesn't show that they're right.", "quantities": [{"quantity": "the threshold at 0 K of dissociative attachment, with the electron on what is lost, in eV", "methods_and_checks": ["A threshold is the least energy that an electron has to bring for the parts at rest, with no barrier or resonance calculated, and a negative one means that the step gives out energy. Single points in PySCF, in a triple-zeta basis with diffuse functions (quadruple zeta for CCSD(T)), on ωB97X-D3(BJ) structures, with a shared spin–orbit shift and, unless the value is vertical, zero-point energy. A member may never have been made. Each ion has the lowest form that any start reached. Other isomers weren't searched for, and may lie lower. Thresholds of attachment aren't checked against measurements."], "members": [{"member": "e⁻ + VHEt3 → VEt3 + H⁻ (X = H)", "note": "VEt3 has 2 further V–H contacts at a bonding distance (2.01, 2.02 Å).", "ωB97M-V": 1.35, "PBE0-D3(BJ)": 1.47, "r²SCAN-D4": 1.6, "B2GP-PLYP-D3(BJ)": 1.75, "CCSD(T)": 1.54}, {"member": "e⁻ + VEt4 → VEt3 + C2H5⁻ (X = Et)", "note": "VEt3 has 2 further V–H contacts at a bonding distance (2.01, 2.02 Å).", "ωB97M-V": 2.15, "PBE0-D3(BJ)": 2.31, "r²SCAN-D4": 2.41, "B2GP-PLYP-D3(BJ)": 2.51}, {"member": "e⁻ + VEt3(OH) → VEt3 + OH⁻ (X = OH, hydroxo)", "note": "VEt3 has 2 further V–H contacts at a bonding distance (2.01, 2.02 Å).", "ωB97M-V": 2.55, "PBE0-D3(BJ)": 2.66, "r²SCAN-D4": 2.84, "B2GP-PLYP-D3(BJ)": 2.79}], "agreement": {"margin": 0.05, "all methods": {"on_each_member's_sign": {"agree": 3, "disagree": 0}, "on_each_pair's_order": {"agree": 3, "disagree": 0}}, "PBE0-D3(BJ) against ωB97M-V": {"on_each_member's_sign": {"agree": 3, "disagree": 0}, "on_each_pair's_order": {"agree": 3, "disagree": 0}, "mean_difference": 0.13, "mean_absolute_difference_as_percent_of_the_mean_size": 6.4, "mean_absolute_difference_in_changes_between_members_as_percent_of_their_mean_size": 4.2}, "r²SCAN-D4 against ωB97M-V": {"on_each_member's_sign": {"agree": 3, "disagree": 0}, "on_each_pair's_order": {"agree": 3, "disagree": 0}, "mean_difference": 0.267, "mean_absolute_difference_as_percent_of_the_mean_size": 13.2, "mean_absolute_difference_in_changes_between_members_as_percent_of_their_mean_size": 3.3}, "B2GP-PLYP-D3(BJ) against ωB97M-V": {"on_each_member's_sign": {"agree": 3, "disagree": 0}, "on_each_pair's_order": {"agree": 3, "disagree": 0}, "mean_difference": 0.333, "mean_absolute_difference_as_percent_of_the_mean_size": 16.5, "mean_absolute_difference_in_changes_between_members_as_percent_of_their_mean_size": 13.3}}}, {"quantity": "the threshold at 0 K of dissociative ionisation, in eV", "methods_and_checks": ["A threshold is the least energy that an electron has to bring for the parts at rest, with no barrier or resonance calculated, and a negative one means that the step gives out energy. Single points in PySCF, in a triple-zeta basis with diffuse functions (quadruple zeta for CCSD(T)), on ωB97X-D3(BJ) structures, with a shared spin–orbit shift and, unless the value is vertical, zero-point energy. A member may never have been made. Each ion has the lowest form that any start reached. Other isomers weren't searched for, and may lie lower. The check that follows covers only the members that are marked as within it. On 16 measured thresholds of dissociative ionisation (of halomethanes, three hydrides and three carbonyls), ωB97M-V is off by a mean of 0.25 eV (2.1%), which passes the limit of 3% that was set beforehand, as do its trends."], "members": [{"member": "e⁻ + VHEt3 → VEt3⁺ (rearranged) + H + 2 e⁻ (X = H)", "note": "VEt3⁺ has 1 new V–C contact at a bonding distance (2.33 Å) and 1 new V–H contact at a bonding distance (1.92 Å). So this value isn't comparable with an intact ion's. In the reference determinant of B2GP-PLYP-D3(BJ), VEt3⁺ is a mixture of spins (⟨S²⟩ is 0.96, against 0.75 for a pure doublet), which makes B2GP-PLYP-D3(BJ) less sure.", "ωB97M-V": 8.46, "PBE0-D3(BJ)": 8.28, "r²SCAN-D4": 8.33, "B2GP-PLYP-D3(BJ)": 8.37, "CCSD(T)": 8.4}, {"member": "e⁻ + VEt4 → VEt3⁺ (rearranged) + C2H5 + 2 e⁻ (X = Et)", "note": "VEt3⁺ has 1 new V–C contact at a bonding distance (2.33 Å) and 1 new V–H contact at a bonding distance (1.92 Å). So this value isn't comparable with an intact ion's. In the reference determinant of B2GP-PLYP-D3(BJ), VEt3⁺ is a mixture of spins (⟨S²⟩ is 0.96, against 0.75 for a pure doublet), which makes B2GP-PLYP-D3(BJ) less sure.", "ωB97M-V": 8.26, "PBE0-D3(BJ)": 8.14, "r²SCAN-D4": 8.02, "B2GP-PLYP-D3(BJ)": 8.28}, {"member": "e⁻ + VEt3(OH) → VEt3⁺ (rearranged) + OH + 2 e⁻ (X = OH, hydroxo)", "note": "VEt3⁺ has 1 new V–C contact at a bonding distance (2.33 Å) and 1 new V–H contact at a bonding distance (1.92 Å). So this value isn't comparable with an intact ion's. In the reference determinant of B2GP-PLYP-D3(BJ), VEt3⁺ is a mixture of spins (⟨S²⟩ is 0.96, against 0.75 for a pure doublet), which makes B2GP-PLYP-D3(BJ) less sure.", "ωB97M-V": 10.61, "PBE0-D3(BJ)": 10.46, "r²SCAN-D4": 10.5, "B2GP-PLYP-D3(BJ)": 10.64}], "agreement": {"margin": 0.05, "all methods": {"on_each_member's_sign": {"agree": 3, "disagree": 0}, "on_each_pair's_order": {"agree": 3, "disagree": 0}}, "PBE0-D3(BJ) against ωB97M-V": {"on_each_member's_sign": {"agree": 3, "disagree": 0}, "on_each_pair's_order": {"agree": 3, "disagree": 0}, "mean_difference": -0.15, "mean_absolute_difference_as_percent_of_the_mean_size": 1.6, "mean_absolute_difference_in_changes_between_members_as_percent_of_their_mean_size": 2.6}, "r²SCAN-D4 against ωB97M-V": {"on_each_member's_sign": {"agree": 3, "disagree": 0}, "on_each_pair's_order": {"agree": 3, "disagree": 0}, "mean_difference": -0.16, "mean_absolute_difference_as_percent_of_the_mean_size": 1.8, "mean_absolute_difference_in_changes_between_members_as_percent_of_their_mean_size": 5.5}, "B2GP-PLYP-D3(BJ) against ωB97M-V": {"on_each_member's_sign": {"agree": 3, "disagree": 0}, "on_each_pair's_order": {"agree": 3, "disagree": 0}, "mean_difference": -0.0133, "mean_absolute_difference_as_percent_of_the_mean_size": 0.5, "mean_absolute_difference_in_changes_between_members_as_percent_of_their_mean_size": 5.1}}}, {"quantity": "the threshold at 0 K of dissociative attachment, with the electron on what remains, in eV", "methods_and_checks": ["A threshold is the least energy that an electron has to bring for the parts at rest, with no barrier or resonance calculated, and a negative one means that the step gives out energy. Single points in PySCF, in a triple-zeta basis with diffuse functions (quadruple zeta for CCSD(T)), on ωB97X-D3(BJ) structures, with a shared spin–orbit shift and, unless the value is vertical, zero-point energy. A member may never have been made. Each ion has the lowest form that any start reached. Other isomers weren't searched for, and may lie lower. Thresholds of attachment aren't checked against measurements."], "members": [{"member": "e⁻ + VHEt3 → VEt3⁻ (rearranged) + H (X = H)", "note": "VEt3⁻ has 2 stretched or broken V–H bonds (3.26, 3.27 Å). So this value isn't comparable with an intact ion's.", "ωB97M-V": 1.25, "PBE0-D3(BJ)": 1.25, "r²SCAN-D4": 1.59, "B2GP-PLYP-D3(BJ)": 1.48, "CCSD(T)": 1.49}, {"member": "e⁻ + VEt4 → VEt3⁻ (rearranged) + C2H5 (X = Et)", "note": "VEt3⁻ has 2 stretched or broken V–H bonds (3.26, 3.27 Å). So this value isn't comparable with an intact ion's.", "ωB97M-V": 1.04, "PBE0-D3(BJ)": 1.11, "r²SCAN-D4": 1.29, "B2GP-PLYP-D3(BJ)": 1.39}, {"member": "e⁻ + VEt3(OH) → VEt3⁻ (rearranged) + OH (X = OH, hydroxo)", "note": "VEt3⁻ has 2 stretched or broken V–H bonds (3.26, 3.27 Å). So this value isn't comparable with an intact ion's.", "ωB97M-V": 3.39, "PBE0-D3(BJ)": 3.43, "r²SCAN-D4": 3.76, "B2GP-PLYP-D3(BJ)": 3.75}], "agreement": {"margin": 0.05, "all methods": {"on_each_member's_sign": {"agree": 3, "disagree": 0}, "on_each_pair's_order": {"agree": 3, "disagree": 0}}, "PBE0-D3(BJ) against ωB97M-V": {"on_each_member's_sign": {"agree": 3, "disagree": 0}, "on_each_pair's_order": {"agree": 3, "disagree": 0}, "mean_difference": 0.0367, "mean_absolute_difference_as_percent_of_the_mean_size": 1.9, "mean_absolute_difference_in_changes_between_members_as_percent_of_their_mean_size": 3.0}, "r²SCAN-D4 against ωB97M-V": {"on_each_member's_sign": {"agree": 3, "disagree": 0}, "on_each_pair's_order": {"agree": 3, "disagree": 0}, "mean_difference": 0.32, "mean_absolute_difference_as_percent_of_the_mean_size": 16.9, "mean_absolute_difference_in_changes_between_members_as_percent_of_their_mean_size": 5.1}, "B2GP-PLYP-D3(BJ) against ωB97M-V": {"on_each_member's_sign": {"agree": 3, "disagree": 0}, "on_each_pair's_order": {"agree": 3, "disagree": 0}, "mean_difference": 0.313, "mean_absolute_difference_as_percent_of_the_mean_size": 16.5, "mean_absolute_difference_in_changes_between_members_as_percent_of_their_mean_size": 5.5}}}]}